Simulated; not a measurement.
{"formula": "Rb2CuGeCl5", "space_group": "Cmc2_1", "property": "band gap", "method": {"name": "HSE06, without phonons or spin–orbit coupling, but for the values that name the coupling", "program": "dft", "known_error": "In our tests on 80 compounds of Cu or Ag, HSE06 missed the measured gap by 0.35 eV on average, and was usually too narrow."}, "notes": ["The remaining notes are on the crystal's structure and ground state.", "r²SCAN binds monovalent Cu in halides too weakly against divalent Cu and the metal, by 0.3 to 0.5 eV for each Cu atom in our tests against measurement. So it makes the real CuCl, CuBr and CuI unstable, and halides with less Cu too stable."], "structure": {"cell": {"a": 3.994, "b": 18.567, "c": 12.96}, "sites": [["Rb", "4a", 0, 0.1186, 0], ["Rb", "4a", 0, 0.1197, 0.3977], ["Cu", "4a", 0, 0.4705, 0.2112], ["Ge", "4a", 0, 0.2073, 0.6979], ["Cl", "4a", 0, 0.0345, 0.6315], ["Cl", "4a", 0, 0.2913, 0.0584], ["Cl", "4a", 0, 0.2904, 0.3384], ["Cl", "4a", 0, 0.3354, 0.6976], ["Cl", "4a", 0, 0.4881, 0.3816]], "relaxed_in": "r²SCAN+rVV10", "starting_structure": "a calculated one from the Alexandria database"}, "values": {"band_gap_eV": 2.86, "gap_type": "direct", "valence_top_at": "Γ", "conduction_bottom_at": "Γ", "least_direct_gap_eV": 2.86, "band_gap_with_spin_orbit_eV": 2.77}, "ground_state": {"method": "r²SCAN+rVV10", "program": "dft", "energy_above_hull_meV_per_atom": 59, "band_gap_eV": 1.58, "magnetic_order": "none"}, "notes_on_the_results": {"notes": ["The gap with spin–orbit coupling is HSE06's, less the 0.09 eV that the coupling takes from the gap in r²SCAN on this structure."]}, "run_times": {"this_property": ["HSE06 single point with band energies (18 atoms, 20 k-points, bands at 2 k-points): 15 s on 16 vCPUs (AMD EPYC).", "r²SCAN single point, 2 runs (18 atoms): 14 s (20 k-points) and 64 s (80 k-points) on 4 vCPUs (Intel Xeon).", "r²SCAN single point with band energies (18 atoms, 20 k-points, bands at 48 k-points): 17 s on 16 vCPUs (Intel Xeon).", "r²SCAN single point with band energies (18 atoms, 20 k-points, bands at 4 k-points): 28 s on 4 vCPUs (Intel Xeon).", "r²SCAN+SOC single point with band energies (18 atoms, 20 k-points, with a search for the band edges over many further k-points): 3.1 min on 16 vCPUs (Intel Xeon).", "Together these used 65 vCPU-minutes.", "Of these, the runs added for a study of the band edges with spin–orbit coupling (methods run: r²SCAN, r²SCAN+SOC) used 61 vCPU-minutes.", "A calculation may also rest on runs that weren't added for it."]}}